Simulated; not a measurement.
{"formula": "PbGa2O4", "space_group": "Ama2", "property": "phonon spectrum", "method": {"name": "harmonic phonons by finite displacements in r²SCAN", "program": "The DFT code for the forces and phonopy 4.13 for the dynamical matrices, with our own scripts for the force constants, their interpolation and the sums", "known_error": "In our tests of r²SCAN on insulators without moments, the highest optical frequency at Γ, without any longitudinal shift, was typically 1.3% from the measured one (91 crystals) and the entropy at 298 K 1.2% (62), with nine in ten within about 6 and 4%, but one soft polar mode was 30% too low. Those tests had phonopy's usual interpolation, and not this one, which hasn't been tested against measurement. It's least sure for the softest sound waves, which it can make too stiff or too soft, and so for the displacements, above all in layers, chains or molecules."}, "notes": ["The force constants are from frozen waves at 6 distinct wavevectors, on a superlattice that is at least 10 Å across.", "The LO–TO splitting is from Born charges and ε∞ found by perturbation theory with r²SCAN.", "The optical frequencies at Γ are without the shift of the longitudinal modes.", "The sums over the modes are given whether or not the crystal survives to each temperature, and leave out anharmonicity and thermal expansion.", "An instability between the calculated wavevectors could be missed, as could a weak one to a uniform strain.", "The Debye temperature is that of a Debye spectrum with the same mean frequency, and can lie far from the usual one, which rests on the sound waves.", "Wavevectors q are in the reciprocal axes of the conventional cell. After ≡ comes the shortest equivalent one.", "The vibrations are calculated without spin–orbit coupling, which can shift them with such heavy atoms.", "The remaining notes are on the crystal's structure and ground state.", "The gap in r²SCAN is typically 20 to 30% too narrow, by our tests.", "With spin–orbit coupling a gap in r²SCAN is usually too narrow, so it needn't be nearer the real one than the gap without."], "structure": {"cell": {"a": 8.587, "b": 9.433, "c": 5.236}, "sites": [["Pb", "4b", 0.25, 0.028, 0], ["Ga", "8c", 0.0524, 0.1726, 0.4635], ["O", "4a", 0, 0, 0.3268], ["O", "4b", 0.25, 0.1898, 0.3223], ["O", "8c", 0.0608, 0.1839, 0.8125]], "relaxed_in": "r²SCAN", "starting_structure": "a measured one from the Crystallography Open Database"}, "values": {"has_imaginary_modes": false, "highest_frequency_cm-1": 806, "optical_frequencies_at_gamma_cm-1": [36, 49, 77, 79, 90, 96, 109, 125, 126, 162, 181, 187, 203, 207, 232, 246, 248, 256, 258, 274, 315, 326, 341, 395, 398, 437, 437, 500, 513, 519, 561, 663, 670, 677, 689, 694, 746, 769, 783], "highest_longitudinal_frequency_at_gamma_cm-1": 794, "frequencies_at_zone_boundary_cm-1": {"q = (1/2, 0, 0)": [30, 30, 46, 46, 79, 79, 84, 84, 108, 108, 122, 122, 167, 167, 202, 202, 222, 222, 246, 246, 266, 266, 317, 317, 334, 334, 401, 401, 435, 435, 505, 505, 562, 562, 673, 673, 692, 692, 737, 737, 777, 777], "q = (0, 1/2, 1/2)": [39, 52, 60, 62, 74, 79, 82, 91, 100, 104, 126, 154, 161, 170, 181, 192, 208, 219, 224, 246, 249, 269, 274, 299, 334, 349, 402, 403, 440, 456, 510, 515, 547, 584, 658, 667, 682, 688, 719, 751, 778, 794], "q = (0, 0, 1) ≡ (0, 1, 0)": [40, 45, 49, 62, 77, 79, 92, 96, 122, 142, 146, 147, 160, 164, 167, 192, 213, 222, 230, 242, 248, 253, 278, 286, 338, 390, 401, 409, 444, 448, 486, 520, 522, 590, 660, 673, 675, 681, 729, 738, 787, 806], "q = (1/2, 1/2, 1/2)": [48, 53, 58, 59, 68, 78, 87, 94, 97, 103, 130, 160, 164, 175, 182, 182, 201, 211, 224, 247, 266, 274, 274, 291, 333, 349, 396, 408, 439, 452, 516, 518, 558, 566, 663, 666, 684, 687, 730, 732, 788, 790], "q = (1/2, 0, 1) ≡ (1/2, 1, 0)": [48, 48, 50, 50, 69, 69, 82, 82, 133, 133, 150, 150, 154, 154, 185, 185, 208, 208, 245, 245, 250, 250, 278, 278, 366, 366, 405, 405, 446, 446, 505, 505, 554, 554, 670, 670, 677, 677, 729, 729, 800, 800]}, "dispersion_cm-1": {"(ζ, 0, 0)": {"ζ = 0": [0, 0, 0, 44, 49, 79, 90, 96, 109, 118, 125, 126, 162, 181, 187, 204, 207, 232, 246, 256, 258, 274, 315, 321, 326, 341, 395, 398, 437, 437, 500, 513, 561, 563, 670, 677, 688, 694, 729, 746, 769, 783], "ζ = 1/4*": [19, 23, 34, 49, 54, 82, 82, 95, 114, 115, 117, 125, 163, 176, 191, 205, 213, 229, 245, 252, 260, 272, 316, 319, 329, 339, 398, 400, 436, 436, 501, 510, 561, 563, 670, 676, 689, 693, 731, 743, 772, 782], "ζ = 1/2": [30, 30, 46, 46, 79, 79, 84, 84, 108, 108, 122, 122, 167, 167, 202, 202, 222, 222, 246, 246, 266, 266, 317, 317, 334, 334, 401, 401, 435, 435, 505, 505, 562, 562, 673, 673, 692, 692, 737, 737, 777, 777]}, "(0, ζ, 0)": {"ζ = 0": [0, 0, 0, 36, 59, 77, 79, 90, 101, 109, 126, 127, 162, 181, 187, 203, 207, 232, 246, 248, 256, 262, 274, 318, 326, 395, 396, 398, 437, 440, 500, 513, 519, 602, 663, 670, 677, 689, 728, 746, 783, 794], "ζ = 1/2*": [32, 34, 56, 56, 64, 82, 86, 90, 104, 127, 132, 138, 142, 180, 181, 212, 213, 223, 230, 241, 258, 260, 271, 296, 339, 390, 401, 403, 440, 447, 494, 516, 520, 595, 663, 668, 676, 686, 728, 739, 791, 797], "ζ = 1": [40, 45, 49, 62, 77, 79, 92, 96, 122, 142, 146, 147, 160, 164, 167, 192, 213, 222, 230, 242, 248, 253, 278, 286, 338, 390, 401, 409, 444, 448, 486, 520, 522, 590, 660, 673, 675, 681, 729, 738, 787, 806]}, "(0, 0, ζ)": {"ζ = 0": [0, 0, 0, 36, 49, 77, 83, 90, 96, 109, 125, 133, 162, 182, 187, 203, 207, 237, 246, 248, 258, 266, 274, 315, 327, 341, 395, 399, 437, 478, 500, 519, 561, 568, 663, 670, 689, 694, 730, 746, 769, 783], "ζ = 1/2*": [37, 47, 64, 66, 71, 76, 82, 89, 111, 123, 130, 140, 146, 168, 175, 184, 214, 222, 243, 248, 259, 260, 267, 293, 342, 346, 402, 405, 441, 453, 510, 515, 547, 584, 659, 667, 684, 686, 723, 749, 775, 794], "ζ = 1": [40, 45, 49, 62, 77, 79, 92, 96, 122, 142, 146, 147, 160, 164, 167, 192, 213, 222, 230, 242, 248, 253, 278, 286, 338, 390, 401, 409, 444, 448, 486, 520, 522, 590, 660, 673, 675, 681, 729, 738, 787, 806]}}, "density_of_states": {"bin_width_cm-1": 50, "percent_of_modes": [5, 15, 9, 9, 10, 9, 4, 3, 7, 2, 6, 3, 0, 10, 5, 4, 0]}, "mean_frequency_cm-1": 333, "mean_frequency_by_element_cm-1": {"Pb": 80, "Ga": 251, "O": 438}, "debye_temperature_of_the_mean_frequency_K": 640, "widest_gap_cm-1": 56, "branch_groups": [{"branches": 28, "range_cm-1": [0, 409], "kinetic_energy_percent": {"O": 42, "Ga": 37, "Pb": 21}}, {"branches": 2, "range_cm-1": [434, 478], "kinetic_energy_percent": {"O": 85, "Ga": 14}}, {"branches": 4, "range_cm-1": [486, 602], "kinetic_energy_percent": {"O": 83, "Ga": 17}}, {"branches": 4, "range_cm-1": [658, 694], "kinetic_energy_percent": {"O": 89, "Ga": 11}}, {"branches": 2, "range_cm-1": [719, 751], "kinetic_energy_percent": {"O": 92}}, {"branches": 2, "range_cm-1": [769, 806], "kinetic_energy_percent": {"O": 94}}], "zero_point_energy_meV_per_atom": 62.0, "vibrational_free_energy_meV_per_atom": {"50 K": 61, "100 K": 58, "200 K": 45, "298 K": 24, "600 K": -78, "1000 K": -268}, "vibrational_entropy_J_per_K_mol_atoms": {"50 K": 3.1, "100 K": 8.3, "200 K": 17.2, "298 K": 24.3, "600 K": 39.4, "1000 K": 51.5}, "isochoric_heat_capacity_J_per_K_mol_atoms": {"50 K": 5.1, "100 K": 10.0, "200 K": 16.0, "298 K": 19.4, "600 K": 23.2, "1000 K": 24.3}, "isochoric_specific_heat_at_298_K_J_per_g_K": 0.331, "mean_on_site_force_constant_N_per_m": {"Pb": 119, "Ga": 373, "O": 229}, "rms_displacement_along_one_axis_at_298_K_Å": {"Pb": 0.102, "Ga": 0.084, "O": 0.112}, "rms_displacement_along_one_axis_at_0_K_Å": {"Pb": 0.036, "Ga": 0.039, "O": 0.062}, "rms_displacement_by_axis_at_298_K_Å": {"Pb": {"a": 0.114, "b": 0.091, "c": 0.101}, "Ga": {"a": 0.088, "b": 0.086, "c": 0.077}, "O": {"a": 0.126, "b": 0.115, "c": 0.091}}}, "ground_state": {"method": "r²SCAN", "program": "dft", "energy_above_hull_meV_per_atom": 1, "magnetic_order": "none"}, "notes_on_the_results": {"notes": ["For the interpolation, each force constant, apart from the dipoles' part, which is summed by Ewald's method, is shared among its pair's periodic images, with weights that fall as the seventh power of their distance, and the shares are then adjusted to meet Born and Huang's conditions of rotational invariance and zero stress. That leaves the modes at the superlattice's own wavevectors as they were calculated.", "The zone's boundary is listed only where a wave doubles the cell. The softest mode there has 54% of its kinetic energy on Pb, 27% on Ga and 19% on O. O moves furthest.", "The dispersion's lines are in the reciprocal axes of the conventional cell, and run from Γ up to the wave that doubles the primitive cell. A point with * is interpolated, which is least sure for the lowest branches, and can make a real mode imaginary, or an imaginary one real. At ζ = 0 the longitudinal modes have their shift for that direction."]}, "run_times": {"this_property": ["r²SCAN single point, 25 runs (14 atoms, 64 k-points): 16 to 21 s each on 4 vCPUs (AMD EPYC), summing to 7.4 min.", "r²SCAN single point, 78 runs (28 atoms, 32 k-points): 10 to 17 s each on 16 vCPUs (AMD EPYC), summing to 17 min.", "r²SCAN DFPT permittivity and Born charges with their ground state (14 atoms, 48 k-points, further k-points of its own for the field's response): 19 s on 4 vCPUs (AMD EPYC 9R45).", "phonopy, phonon spectrum and thermal properties from given force constants (14 atoms): 4 s on 4 vCPUs (AMD EPYC).", "phonopy, phonon spectrum and thermal properties from given force constants (14 atoms): 28 s on 1 vCPU (Intel Xeon).", "phonopy, phonon density of states from given force constants (14 atoms): 10 s on 1 vCPU (Intel Xeon).", "phonopy, phonon dispersion from given force constants (14 atoms): 1 s on 1 vCPU (Intel Xeon).", "Together these used 5.0 vCPU-hours."]}}